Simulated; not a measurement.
{"formula": "Hf3MnNi12", "space_group": "P4/mmm", "property": "magnetic ground state among collinear orders", "method": {"name": "r²SCAN", "program": "dft", "known_error": "On metals of V to Ni other than oxides and halides in our tests, it told rightly whether a magnet has a net moment or is an antiferromagnet in 82 of 96, made strong magnets' net moments 14% too large on average, and gave moments to 13 of 22 that have no magnetic order. Its competing phases and elements may have used any of our builds. Put on one zero, their energies agreed within 0.13 meV per atom in nine of ten, but about one magnetic run in fifty ended in another state."}, "notes": ["The moments are spins alone, and a site's is that within a sphere whose radius is about 0.4 of its atom's shortest bond.", "A label such as Hf2 counts that element's sites, in the structure's order.", "The values with spin–orbit coupling rest on a further run, with no atom moved and the spins started along c. All the others leave it out.", "Moments that are too large can reverse the polarisation's sign, as they do in iron.", "In our tests r²SCAN made most magnetic metals' net moments too large, a few by over half. A weak moment can be several times too large, and even a large one may not be real."], "caution": "Some of these results are doubtful; see the notes after them.", "values": {"magnetic_order": "ferromagnetic", "kind_of_order_is_decided_in_this_method": false, "net_moment_μB_per_formula_unit": 5.52, "magnetisation_T": 0.33, "site_moments_μB": {"Hf2": -0.04, "Mn": 3.72, "Ni2": 0.63, "Ni5": 0.41}, "spin_polarisation_at_fermi_level_percent": -23, "with_spin_orbit": {"sizes_of_spin_moments_μB": {"Mn": 3.72, "Ni": {"from": 0.0, "to": 0.63}}, "net_spin_moment_μB_per_formula_unit": 5.46}, "without_it_on_the_same_k_points": {"sizes_of_spin_moments_μB": {"Mn": 3.72, "Ni": {"from": 0.01, "to": 0.63}}, "net_spin_moment_μB_per_formula_unit": 5.43}, "list_of_orders": [{"order": "parallel spins", "energy_meV_per_magnetic_atom": 0}, {"order": "spins opposed in none of the Mn–Mn pairs at 3.67 Å and all at 14.59 Å", "energy_meV_per_magnetic_atom": 1.7}, {"order": "spins opposed in 1/4 of the Mn–Mn pairs at 3.67 Å and none at 14.59 Å", "energy_meV_per_magnetic_atom": 73}, {"order": "spins opposed in all of the Mn–Mn pairs at 3.67 Å and all at 14.59 Å", "energy_meV_per_magnetic_atom": 101}]}, "structure": {"cell": {"a": 3.669, "c": 14.579}, "sites": [["Hf", "1a", 0, 0, 0], ["Hf", "2g", 0, 0, 0.2564], ["Mn", "1b", 0, 0, 0.5], ["Ni", "1c", 0.5, 0.5, 0], ["Ni", "1d", 0.5, 0.5, 0.5], ["Ni", "2h", 0.5, 0.5, 0.253], ["Ni", "4i", 0, 0.5, 0.127], ["Ni", "4i", 0, 0.5, 0.3823]], "relaxed_in": "r²SCAN", "starting_structure": "a calculated one from the Alexandria database"}, "ground_state": {"method": "r²SCAN", "program": "dft", "energy_above_hull_meV_per_atom": 33}, "notes_on_the_results": {"notes": ["By their coarse meshes of k-points, the list's energies can be several meV off.", "The polarisation is averaged over about 0.1 eV, and is negative since it favours the minority spin.", "The magnetic order is undecided, since the lowest states are too close to rank with confidence. One of them has opposed spins and no net moment, and the values are for another.", "This is the lowest state found from eight collinear starts. The list's distances and energies, per magnetic atom, are from rougher runs with fewer k-points, on the structure relaxed from parallel spins. With the two compared states relaxed and with the full k-points, the best other state lies 1.4 meV per magnetic atom higher. The list leaves out further states, from +101 up. The atoms that count as magnetic here are all of the Mn and 1/12 of the Ni."]}}